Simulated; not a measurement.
{"formula": "C4H9NO2", "space_group": "C2/c", "property": "refractive index and optical absorption", "method": {"name": "r²SCAN+rVV10 by independent particles, moved to HSE06's gap, without excitons, local fields, phonons or spin–orbit coupling", "program": "dft", "known_error": "In our tests on three crystals of molecules or rare-gas atoms the refractive index was 6 to 9% too high, partly because their relaxed cells are denser than the measured ones."}, "notes": ["The onsets rest on HSE06's gap, which is too narrow in such crystals, and leave out excitons, which lower a real edge and so take back much of that error, or reverse it. In our two tests, that gap lay 0.3 and 0.4 eV above the measured edge of absorption.", "Coordinates of k are in the reciprocal axes of the conventional cell.", "The remaining notes are on the crystal's structure and ground state.", "In a crystal of molecules, the gap in r²SCAN+rVV10 was typically 35 to 45% narrower than by G₀W₀ in our tests."], "structure": {"cell": {"a": 10.237, "b": 8.937, "c": 11.264, "beta": 93.02}, "sites": [["C", "8f", 0.1404, 0.172, 0.3825], ["C", "8f", 0.144, 0.4645, 0.6306], ["C", "8f", 0.1817, 0.0211, 0.2019], ["C", "8f", 0.2095, 0.0336, 0.3373], ["H", "8f", 0.0361, 0.1699, 0.3562], ["H", "8f", 0.0516, 0.1024, 0.8759], ["H", "8f", 0.1001, 0.3666, 0.67], ["H", "8f", 0.0969, 0.4346, 0.1629], ["H", "8f", 0.1268, 0.4591, 0.5341], ["H", "8f", 0.1504, 0.1761, 0.4793], ["H", "8f", 0.1727, 0.0993, 0.986], ["H", "8f", 0.1844, 0.2715, 0.3461], ["H", "8f", 0.1906, 0.199, 0.8616], ["O", "8f", 0.1153, 0.0878, 0.6637], ["O", "8f", 0.2261, 0.1239, 0.1387], ["N", "8f", 0.1519, 0.101, 0.8942]], "relaxed_in": "r²SCAN+rVV10", "starting_structure": "a measured one from the Crystallography Open Database"}, "values": {"refractive_index_at_long_wavelengths": 1.56, "electronic_permittivity": 2.43, "refractive_index_at_589_nm": 1.57, "refractive_index_at_589_nm_by_polarisation": {"at 24° from a": 1.55, "at 27° from c": 1.57, "along b": 1.6}, "birefringence_at_long_wavelengths": 0.046, "birefringence_at_589_nm": 0.049, "abbe_number": 68, "onset_of_direct_absorption_at_1_per_μm_eV": 6.98, "onset_above_band_gap_eV": 0.2, "onset_of_direct_absorption_at_10_per_μm_eV": 7.78, "direct_absorption_at_589_nm_per_μm": 0, "efficiency_of_an_ideal_solar_cell_0.5_μm_thick_by_direct_absorption_percent": 0.0}, "ground_state": {"method": "r²SCAN+rVV10", "program": "dft", "energy_above_hull_meV_per_atom": 68, "magnetic_order": "none"}, "notes_on_the_results": {"notes": ["Every transition is moved up by 1.30 eV, which makes the least direct gap 6.81 eV, as in HSE06. The band gap in HSE06 is 6.79 eV, and without phonons nothing is absorbed between the two.", "The transition across r²SCAN+rVV10's least direct gap, at the zone-boundary point k = (0.5, 0.5, 0), is weak: its Kane energy 2|p|²/m is 0.04 eV, as a mean over polarisations. The first transition at that point whose mean Kane energy is 1 eV or more lies 1.00 eV higher.", "Some polarisation reaches 1 per μm at 6.88 eV, and at 7.08 eV all of them do, a spread of 0.20 eV. The first polarisation lies perpendicular to the bc plane and the last along b, 90° apart.", "Up to 14 eV, the mean ε₂, smoothed by 0.1 eV, has peaks of 2.9 at 8.0 eV and 2.3 at 10.8 eV."]}, "run_times": {"this_property": ["HSE06 single point with band energies (64 atoms, 16 k-points, bands at 3 k-points): 33 s on 16 vCPUs (Intel Xeon).", "r²SCAN+rVV10 single point with independent-particle optics (64 atoms, 32 k-points, 229 bands, k·p interpolation between the k-points): 58 s on 16 vCPUs (Intel Xeon).", "r²SCAN+rVV10 single point with independent-particle optics (64 atoms, 32 k-points, 1 k-point for the optics, 103 empty bands): 21 s on 16 vCPUs (Intel Xeon).", "Together these used 30 vCPU-minutes."]}}